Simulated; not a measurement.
{"formula": "Ca3LaIn2", "space_group": "Pmc2_1", "property": "Bader charges", "method": {"name": "r²SCAN, with Bader's analysis of the density", "program": "our DFT code", "known_error": "In our tests on over 100 crystals, our DFT code's and VASP's mean charges of an element differed by 0.01 e in the median, and by about 0.3 e at most, in perchlorates, where our DFT code's match a calculation with all the electrons."}, "notes": ["Sites are numbered by element in the order of the structure's list, and are given only where an element's atoms differ by 0.05 e or more.", "A Bader charge is not an oxidation state: in a salt it's usually smaller, and in an alloy it also counts how the atoms share the space.", "Our own script averages the atoms' charges, and gives any maximum of the density on a bond between two like atoms of a non-metal or metalloid to those atoms.", "Electrons between the atoms, as in an electride, count as an atom's unless the density has a maximum there."], "structure": {"cell": {"a": 5.327, "b": 9.932, "c": 7.421}, "sites": [["Ca", "2a", 0, 0.0579, 0], ["Ca", "2a", 0, 0.31, 0.3577], ["Ca", "2b", 0.5, 0.1766, 0.7007], ["La", "2b", 0.5, 0.4501, 0.058], ["In", "2a", 0, 0.3646, 0.7994], ["In", "2b", 0.5, 0.1434, 0.2564]], "relaxed_in": "r²SCAN", "starting_structure": "a calculated one from the Alexandria database"}, "values": {"mean_charges_e": {"Ca": 1.26, "La": 1.03, "In": -2.41}, "charges_of_unlike_sites_e": {"In1": -2.3, "In2": -2.51}, "mean_basin_volumes_Å3": {"Ca": 17.6, "La": 30.6, "In": 56.4}}, "ground_state": {"method": "r²SCAN", "program": "our DFT code", "energy_above_hull_meV_per_atom": 39, "magnetic_order": "none"}, "run_times": {"this_property": ["Our DFT code, r²SCAN single point with Bader charges (12 atoms, 240 k-points): 23 s on 16 vCPUs (AMD EPYC)."]}}